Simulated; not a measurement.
{"formula": "Sr8ZnSn2", "space_group": "C2/m", "property": "magnetic ground state among collinear orders", "method": {"name": "r²SCAN", "program": "dft", "known_error": "On metals with no moment on V to Ni or in an f shell in our tests, it told rightly whether a magnet has a net moment or is an antiferromagnet in 4 of 7, gave moments to 7 of 18 that have no magnetic order, and made weak magnets' moments several times too large. Its competing phases and elements may have used any of our builds. Put on one zero, their energies agreed within 0.13 meV per atom in nine of ten, but about one magnetic run in fifty ended in another state."}, "notes": ["The moments are spins alone, and a site's is that within a sphere whose radius is about 0.4 of its atom's shortest bond.", "A label such as Sr1 counts that element's sites, in the structure's order.", "The values with spin–orbit coupling rest on a further run, with no atom moved and the spins started along c. All the others leave it out.", "The polarisation is averaged over about 0.1 eV.", "r²SCAN can give a metal moments that are too large, or that the real one lacks, and can choose the wrong order."], "caution": "Some of these results are doubtful; see the notes after them.", "structure": {"cell": {"a": 20.976, "b": 5.595, "c": 7.801, "beta": 104.55}, "sites": [["Sr", "4i", 0.0926, 0, 0.4414], ["Sr", "4i", 0.1593, 0, 0.9617], ["Sr", "4i", 0.289, 0, 0.6904], ["Sr", "4i", 0.4679, 0, 0.2049], ["Zn", "2a", 0, 0, 0], ["Sn", "4i", 0.3098, 0, 0.2776]], "relaxed_in": "r²SCAN", "starting_structure": "a calculated one from the Alexandria database"}, "values": {"magnetic_order": "ferromagnetic", "kind_of_order_is_decided_in_this_method": true, "net_moment_μB_per_formula_unit": 1.85, "magnetisation_T": 0.049, "site_moments_μB": {"Sr1": 0.12, "Sr2": 0.04, "Sr3": 0.07, "Sr4": 0.04, "Zn": -0.22}, "spin_polarisation_at_fermi_level_percent": 65, "with_spin_orbit": {"sizes_of_spin_moments_μB": {"Zn": 0.19}, "net_spin_moment_μB_per_formula_unit": 1.53}, "without_it_on_the_same_k_points": {"sizes_of_spin_moments_μB": {"Zn": 0.19}, "net_spin_moment_μB_per_formula_unit": 1.54}, "list_of_orders": [{"order": "parallel spins", "energy_meV_per_magnetic_atom": 0}, {"order": "spins opposed in none of the Zn–Zn pairs at 7.80 Å and all at 10.85 Å", "energy_meV_per_magnetic_atom": 14.9}, {"order": "spins opposed in all of the Zn–Zn pairs at 7.80 Å and none at 10.85 Å", "energy_meV_per_magnetic_atom": 45}, {"order": "spins opposed in all of the Zn–Zn pairs at 7.80 Å and all at 10.85 Å", "energy_meV_per_magnetic_atom": 49}]}, "ground_state": {"method": "r²SCAN", "program": "dft", "energy_above_hull_meV_per_atom": 58}, "notes_on_the_results": {"notes": ["By their coarse meshes of k-points, the list's energies can be several meV off.", "This is the lowest state found from eight collinear starts. The list's distances and energies, per Zn, are from rougher runs with fewer k-points, on the structure relaxed from parallel spins. With the two compared states relaxed and with the full k-points, the best other state lies 10.7 meV per Zn higher. Most of the moment lies outside the spheres of the atoms that count as magnetic, so these energies aren't couplings between those atoms' spins. The list leaves out the state without moments, which lies at +132."]}}